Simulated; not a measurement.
{"formula": "RbAgTiBr6", "space_group": "P312", "property": "spin–orbit splittings at the band edges", "method": {"name": "r²SCAN with spin–orbit coupling", "program": "dft", "known_error": "In our tests on 11 semiconductors with no atom heavier than tellurium, r²SCAN's split-off energies were typically 5% under the measured ones (in Carrier and Wei, arXiv:cond-mat/0403409), while its gaps are usually too narrow, and its spin splittings have had only one test against measurement (Sakano et al., arXiv:1205.3005)."}, "notes": ["The bands, and so the gap, were made self-consistent with spin–orbit coupling, with no atom moved.", "Coordinates of k are in the reciprocal axes of the conventional cell.", "The remaining notes are on the crystal's structure and ground state.", "r²SCAN+rVV10 puts Cu's and Ag's filled d levels too high, so such a compound's gap is typically 1 to 2 eV too narrow, and can close."], "values": {"r²SCAN_gap_without_the_coupling_eV": 1.07, "r²SCAN_gap_with_the_coupling_eV": 1.05, "valence_top_at": "near k = (0, 0, 0.33)", "conduction_bottom_at": "Γ", "valence_spin_splitting_meV": 19, "conduction_spin_splitting_meV": 0, "conduction_spin_splitting_coefficient_α_eV_Å": "under 0.05"}, "structure": {"cell": {"a": 7.093, "c": 6.997}, "sites": [["Rb", "1a", 0, 0, 0], ["Ag", "1d", "1/3", "2/3", 0.5], ["Ti", "1f", "2/3", "1/3", 0.5], ["Br", "6l", 0.3924, 0.0336, 0.7109]], "relaxed_in": "r²SCAN+rVV10", "starting_structure": "a calculated one from the Alexandria database"}, "ground_state": {"method": "r²SCAN+rVV10", "program": "dft", "energy_above_hull_meV_per_atom": 77, "magnetic_order": "none"}, "notes_on_the_results": {"notes": ["Without the coupling, the conduction edge at Γ has three levels within 224 meV. With it, the second pair of levels there lies 214 meV higher than the first, and the third 241 meV higher. The closest fit to one threefold level has a split-off energy of 43 meV. That doesn't count as a value, since unrelated levels can fit so small an energy by chance.", "Without the coupling, the valence edge isn't a threefold level that lies clear of the other bands, so it gets no split-off energy.", "Spins at the valence edge: the band's two branches lie 19 meV apart. The edge lies 0.150 Å⁻¹ from A, where time reversal makes them meet, and 19 meV higher than the band there. The mean of the two branches is higher at the edge too, and without the coupling the edge already lies 0.15 Å⁻¹ from A. So it has been moved by something besides the splitting, and no linear coefficient describes it. Close to A the band's branches part by 2αk, with α of 0.20 eV Å along [0 0 1] and next to nothing across it, which doesn't count as the edge's.", "Spins at the conduction edge: the band's two branches lie within 1 meV of each other. Near Γ they have no splitting that is linear in k, or one with a coefficient under 0.05 eV Å. The fit gives about 0.010, which is too small to be resolved here.", "The remaining notes are on the crystal's structure and ground state.", "The crystal's relaxation began in space group C2 with 9 atoms in the primitive cell, and ended within 0.03 Å of the higher symmetry of space group P312."]}, "run_times": {"this_property": ["r²SCAN single point, 2 runs (9 atoms): 18 s (32 k-points) and 25 s (128 k-points) on 4 vCPUs (Intel Xeon).", "r²SCAN single point with band energies (9 atoms, 32 k-points, bands at 77 k-points): 11 s on 16 vCPUs (Intel Xeon).", "r²SCAN single point with band energies (9 atoms, 32 k-points, bands at 25 k-points): 19 s on 4 vCPUs (Intel Xeon).", "r²SCAN+SOC single point with band energies (9 atoms, 32 k-points, with a search for the band edges over many further k-points): 44 s on 16 vCPUs (Intel Xeon).", "Together these used 19 vCPU-minutes."]}}